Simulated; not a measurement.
{"formula": "Sn4SeS3", "space_group": "Pm", "property": "Pockels effect", "method": {"name": "r²SCAN perturbation theory for χ⁽²⁾, the Raman tensors and the Born charges, and r²SCAN+rVV10 finite displacements for the vibrations at Γ, in a clamped cell at 0 K and at low optical frequency", "program": "The DFT code, with our own scripts for combining those by Veithen, Gonze and Ghosez's formula", "known_error": "In our tests on three crystals whose gaps in r²SCAN are under 1.5 eV, CdSe's r was 0.9 times the measured one, GaAs's 1.4 times, and CuCl's had the wrong sign."}, "notes": ["r is in Voigt's notation, with x, y and z along a, b and c. Symmetry gives the entries that aren't listed, and all change sign in the inverted crystal.", "Each largest value is over all polarisations of the light and directions of the field. The field's sense, which isn't given, is the one that makes r positive, and its parts' signs follow that.", "A field E changes the refractive index n by −n³rE/2.", "The electrons' and the ions' parts are given for the six largest entries only.", "Where a cation has a lone pair, as Pb, Bi and Sn can, r²SCAN can greatly overstate the polar distortion, as it did in PbTiO₃ and Sn₂P₂S₆.", "The values leave out spin–orbit coupling."], "caution": "The crystal's structure or ground state is in some doubt; see the notes after the results.", "structure": {"cell": {"a": 4.498, "b": 3.996, "c": 11.243, "beta": 90.02}, "sites": [["Sn", "1a", 0, 0, 0], ["Sn", "1a", 0.2268, 0, 0.5114], ["Sn", "1b", 0.4645, 0.5, 0.2675], ["Sn", "1b", 0.7296, 0.5, 0.7713], ["Se", "1a", 0.8785, 0, 0.2418], ["S", "1a", 0.3499, 0, 0.7413], ["S", "1b", 0.3758, 0.5, 0.0357], ["S", "1b", 0.8476, 0.5, 0.543]], "relaxed_in": "r²SCAN+rVV10", "starting_structure": "a calculated one from the Open Quantum Materials Database"}, "values": {"largest_r_pm_per_V": 3.48, "largest_n3r_pm_per_V": 165, "largest_n3r_over_the_permittivity_along_the_field_pm_per_V": 5.8, "of_the_largest_r": {"light_polarised": "at θ = 12° from z and φ = 0° from x", "field": "at θ = 1° from z and φ = 0° from x", "electrons_part_pm_per_V": 0.32, "ions_part_pm_per_V": 3.16, "clamped_permittivity_along_the_field": 28.4, "vibrations_that_give_most": [{"frequency_cm-1": 145, "part_pm_per_V": 3.57, "kinetic_energy": "56% on Se and 38% on Sn"}, {"frequency_cm-1": 206, "part_pm_per_V": -2.27, "kinetic_energy": "79% on S and 18% on Sn"}]}, "r_pm_per_V": {"r33": 3.4, "r11": 2.42, "r62": 1.38, "r21": 1.38, "r13": 1.3, "r23": 0.62, "r51": 0.51, "r53": 0.43, "r42": 0.4, "r31": -0.23}, "electrons_parts_pm_per_V": {"r33": 0.35, "r11": -0.18, "r62": -0.29, "r21": -0.25, "r13": -0.06, "r23": -0.13}, "ions_parts_pm_per_V": {"r33": 3.04, "r11": 2.6, "r62": 1.67, "r21": 1.63, "r13": 1.35, "r23": 0.75}, "refractive_indices_for_light_polarised": {"at θ = 88° from z and φ = 0° from x": 3.495, "at θ = 2° from z and φ = 180° from x": 3.623, "along b": 3.753}}, "ground_state": {"method": "r²SCAN+rVV10", "program": "dft", "energy_above_hull_meV_per_atom": 4, "magnetic_order": "none"}, "notes_on_the_results": {"notes": ["The electrons' response keeps r²SCAN's own gap, which is about 1.0 eV on its k-mesh, though a mesh can miss the band edges. The cell is clamped, as above its acoustic resonances, so the part that a piezoelectric strain adds is left out.", "The product n³r is largest for about the same light and field as r.", "The ratio of n³r to the clamped permittivity along the field is largest for about the same light and field as r.", "The remaining notes are on the crystal's structure and ground state.", "At its size, the gap in r²SCAN+rVV10 is typically 20 to 40% too narrow, by our tests, and can be under half the real one."]}, "run_times": {"this_property": ["r²SCAN DFPT Raman tensors and χ⁽²⁾ with their ground state (8 atoms, 60 k-points, 1,344-point k-mesh for the density and further k-points of its own for the field's response): 44 min on 16 vCPUs (Intel Xeon).", "r²SCAN+rVV10 finite-difference Γ-point phonons with their ground state (8 atoms, 100 k-points): 72 s on 16 vCPUs (AMD EPYC).", "r²SCAN DFPT permittivity and Born charges with their ground state (8 atoms, 100 k-points, 440-point k-mesh for the density and further k-points of its own for the field's response): 1.9 min on 16 vCPUs (AMD EPYC).", "Together these used 13 vCPU-hours."]}}